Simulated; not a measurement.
{"formula": "V3Ga2N", "space_group": "P4_132", "property": "Bader charges", "method": {"name": "r²SCAN, with Bader's analysis of the density", "program": "our DFT code", "known_error": "In our tests on over 100 crystals, our DFT code's and VASP's mean charges of an element differed by 0.01 e in the median, and by about 0.3 e at most, in perchlorates, where our DFT code's match a calculation with all the electrons."}, "notes": ["A Bader charge is not an oxidation state: in a salt it's usually smaller, and in an alloy it also counts how the atoms share the space.", "Our own script averages the atoms' charges, and gives any maximum of the density on a bond between two like atoms of a non-metal or metalloid to those atoms.", "Electrons between the atoms, as in an electride, count as an atom's unless the density has a maximum there."], "values": {"mean_charges_e": {"V": 0.96, "Ga": -0.59, "N": -1.7}, "mean_basin_volumes_Å3": {"V": 10.2, "Ga": 15.0, "N": 9.9}}, "structure": {"cell": {"a": 6.557}, "sites": [["V", "12d", 0.125, 0.2071, 0.4571], ["Ga", "8c", 0.0691, 0.0691, 0.0691], ["N", "4a", 0.375, 0.375, 0.375]], "relaxed_in": "r²SCAN", "starting_structure": "a calculated one from the Materials Project"}, "ground_state": {"method": "r²SCAN", "program": "our DFT code", "energy_above_hull_meV_per_atom": 5, "magnetic_order": "none"}, "run_times": {"this_property": ["Our DFT code, r²SCAN single point with Bader charges (24 atoms, 500 k-points): 19 s on 16 vCPUs (AMD EPYC)."]}}